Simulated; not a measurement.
{"material": "amorphous Ge₂₇Sb₁₀Se₃₄Te₂₉", "family": "selector and phase-change alloys", "design": {"base": "Se", "second": "Sb", "second_percent": 10, "third": "Te", "third_percent": 29, "fourth": "Ge", "fourth_percent": 27}, "nominal_atomic_percent": {"Ge": 27.0, "Sb": 10.0, "Se": 34.0, "Te": 29.0}, "method": "One cell of this glass, which learned potentials quenched from the melt and DFT then relaxed. One cell's values scatter about the glass's. The melts were cooled under a load, which was chosen to bring six trial glasses near their measured densities. So fast a quench leaves more disorder than a real glass has, and the composition may really crystallise or unmix. VASP then calculated the cells in r²SCAN+rVV10 at one k-point, without spin. A cell counts as relaxed if no force is over 0.15 eV/Å. A learned potential proposes how the ions follow a strain or a field, and directions in which it slides are pinned. That can leave one cell's modulus a fifth too high. The moduli are Voigt's averages, an upper bound. Neighbours are counted within 0.4 Å of the sum of their covalent radii but not across four-membered rings, and their means are over the atoms. The mean bond length averages each kind of bond's median. The formation energy is from the elements' crystals and molecules, whose runs had their own cutoff and k-meshes, with no correction. The electrons' responses are plain r²SCAN's. The spectrum is of independent electrons on a finer mesh, with the empty bands raised by HSE06's shift. Tauc's line is fitted where α is 100,000 to 400,000 per cm. The index is at 1550 nm, from that spectrum alone. The index leaves out the defects' absorption, below the Tauc gap or under 0.25 eV in r²SCAN. A nearly gapless cell's index can be a fifth from the others'.", "check_against_measurements": {"summary": "Against measurements on chalcogenide films and glasses, this method's mean error, and its root-mean-square error in a change, were: density 3% low and 4% (32 cases, and 1 with no value); Young's modulus 14% low and 20% (32 cases); index 7% high and 11% (18 cases); dielectric constant κ 4% high and 24% (8 cases, and 2 with no value); Tauc gap 22% low and 29% (27 cases). Over amorphous materials of all sorts, they were 1% high and 2% for 50 bond lengths, and 1% high and 13% for 53 coordination numbers. Between like materials the Tauc gap did no better than predicting no change. There were too few cases to judge dielectric constant κ. No formation energy or thermal conductivity was compared.", "properties": {"density": {"bar": "met", "least_change_taken_as_resolved": "10%"}, "Young's modulus": {"bar": "missed, with an error in a change of 20%, against a bar of 13% and 44% for predicting no change", "least_change_taken_as_resolved": "22%"}, "refractive index": {"bar": "missed, with an error in a change of 11%, against a bar of 3.5% and 22% for predicting no change", "least_change_taken_as_resolved": "13%"}, "mean bond length": {"bar": "missed, with an error in a change of 2.7% among films, against a bar of 2% and 22% for predicting no change", "least_change_taken_as_resolved": "4%"}, "mean coordination number": {"bar": "missed, with an error in a change of 13% (15% among films), against a bar of 10% and 69% for predicting no change", "least_change_taken_as_resolved": "17%"}}, "failed": {"Tauc gap, between like materials": "an error in a change of 29%, against a bar of 9% and 24% for predicting no change"}}, "atoms_in_the_cell": {"Ge": 27, "Sb": 10, "Se": 34, "Te": 29}, "density_g_per_cm3": 5.037, "youngs_modulus_gpa": 17.496, "mean_coordination": 2.7, "mean_bond_length_angstrom": 2.571, "formation_energy_ev_per_atom": -0.085, "static_dielectric_constant": 21.291, "refractive_index": 3.517, "tauc_gap_ev": 0.949, "bulk_modulus_gpa": 15.684, "shear_modulus_gpa": 6.657, "electronic_dielectric_constant": 10.886, "hse06_gap_between_levels_at_gamma_ev": 1.001, "failures": [], "structure_from_the_learned_potential": {"cubic_cell_side_angstrom": 14.615, "positions_angstrom": {"Ge": [[3.217, 10.603, 0.874], [11.658, 14.346, 6.541], [8.034, 4.934, 3.6], [12.677, 5.633, 4.443], [7.874, 4.852, 0.155], [1.59, 2.297, 12.981], [2.319, 11.19, 6.521], [5.974, 8.28, 2.272], [0.278, 6.711, 4.537], [3.927, 3.288, 0.465], [1.072, 7.283, 8.023], [5.055, 1.53, 12.408], [14.036, 5.956, 1.262], [0.18, 13.798, 8.351], [6.531, 8.546, 13.216], [12.529, 8.868, 3.318], [0.098, 12.418, 2.33], [2.739, 9.119, 12.326], [10.078, 7.097, 12.916], [9.088, 1.299, 4.41], [8.628, 6.125, 11.234], [3.323, 14.341, 0.48], [5.598, 4.721, 3.349], [2.711, 1.693, 6.588], [7.952, 7.762, 9.554], [6.991, 7.219, 6.154], [3.85, 14.24, 9.074]], "Sb": [[12.139, 10.838, 6.338], [5.119, 11.793, 3.62], [12.467, 4.731, 12.236], [11.492, 14.083, 10.257], [4.748, 9.746, 9.695], [11.989, 5.983, 8.515], [7.045, 13.903, 6.298], [14.045, 13.491, 12.719], [11.003, 12.964, 0.698], [1.375, 6.399, 10.553]], "Se": [[12.045, 1.198, 8.327], [9.663, 8.465, 8.127], [4.759, 5.402, 1.226], [9.133, 3.027, 2.738], [13.714, 13.022, 6.097], [1.516, 5.707, 6.268], [12.158, 7.297, 11.842], [6.008, 7.076, 8.322], [2.735, 8.887, 7.504], [4.129, 14.349, 6.547], [1.408, 12.006, 0.223], [2.101, 12.307, 8.797], [12.647, 4.392, 2.42], [14.592, 9.108, 4.521], [13.429, 12.377, 9.812], [7.204, 10.154, 3.346], [3.858, 11.116, 11.781], [3.688, 3.781, 12.762], [1.435, 6.145, 2.55], [7.212, 9.572, 10.944], [6.755, 5.958, 12.705], [1.84, 2.265, 0.895], [3.007, 0.145, 12.473], [10.388, 5.244, 14.368], [13.863, 4.672, 9.882], [13.45, 8.057, 7.876], [4.012, 7.512, 11.068], [12.969, 1.022, 11.753], [11.108, 7.389, 4.531], [8.195, 1.651, 6.571], [3.18, 10.106, 3.197], [11.445, 0.776, 4.437], [2.98, 8.442, 14.579], [0.09, 5.139, 13.749]], "Te": [[7.805, 13.851, 3.514], [3.273, 3.989, 9.374], [2.14, 13.911, 3.43], [12.928, 8.299, 0.832], [8.334, 9.446, 5.883], [8.58, 5.19, 6.094], [9.956, 12.518, 7.3], [6.156, 12.642, 9.272], [5.708, 1.452, 0.651], [4.895, 7.013, 4.565], [12.301, 4.033, 6.395], [5.321, 12.023, 0.43], [0.399, 9.023, 11.33], [6.826, 13.442, 11.916], [8.418, 6.978, 1.993], [8.874, 0.112, 0.111], [11.767, 11.782, 12.881], [5.038, 11.013, 6.434], [13.433, 14.489, 0.897], [0.918, 1.433, 4.705], [9.102, 9.183, 14.043], [11.299, 11.123, 3.659], [9.695, 4.063, 10.173], [8.2, 0.817, 10.516], [5.755, 2.417, 9.853], [4.869, 2.367, 3.935], [9.278, 2.125, 12.775], [4.434, 3.615, 6.573], [1.428, 1.876, 8.864]]}}, "structure_relaxed_by_dft": {"cubic_cell_side_angstrom": 14.664, "positions_angstrom": {"Ge": [[3.269, 10.622, 0.769], [11.684, 14.347, 6.524], [7.986, 4.944, 3.6], [12.671, 5.755, 4.492], [7.847, 4.827, 0.16], [1.816, 2.071, 12.869], [2.192, 11.225, 6.51], [5.948, 8.317, 2.244], [0.214, 6.843, 4.599], [4.005, 3.14, 0.477], [1.099, 7.329, 8.047], [5.441, 1.601, 12.531], [14.095, 6.06, 1.279], [0.177, 13.91, 8.327], [6.477, 8.583, 13.274], [12.548, 8.986, 3.28], [0.168, 12.336, 2.165], [2.665, 9.15, 12.31], [10.063, 7.154, 12.982], [9.113, 1.349, 4.467], [8.641, 6.124, 11.297], [3.553, 14.367, 0.539], [5.563, 4.705, 3.337], [2.743, 1.844, 6.602], [7.915, 7.748, 9.613], [6.908, 7.266, 6.196], [3.867, 14.43, 9.217]], "Sb": [[12.149, 10.811, 6.285], [5.154, 11.835, 3.535], [12.528, 4.77, 12.346], [11.398, 14.019, 10.17], [4.776, 9.8, 9.729], [12.027, 6.059, 8.57], [7.005, 14.071, 6.457], [14.068, 13.364, 12.454], [11.139, 12.857, 0.525], [1.377, 6.397, 10.563]], "Se": [[12.036, 1.154, 8.315], [9.596, 8.47, 8.145], [4.626, 5.324, 1.229], [9.314, 3.12, 2.853], [13.72, 13.027, 6.094], [1.476, 5.758, 6.271], [12.21, 7.352, 12.022], [5.956, 7.055, 8.394], [2.766, 8.934, 7.514], [4.154, 14.515, 6.631], [1.551, 12.093, 0.064], [2.125, 12.463, 8.732], [12.678, 4.531, 2.453], [14.575, 9.257, 4.576], [13.493, 12.384, 9.769], [7.208, 10.129, 3.398], [3.748, 11.157, 11.747], [3.795, 3.689, 12.825], [1.41, 6.336, 2.608], [7.226, 9.59, 11.016], [6.744, 5.964, 12.76], [1.924, 2.046, 0.822], [3.398, 0.072, 12.562], [10.342, 5.273, 14.423], [13.884, 4.739, 9.957], [13.513, 8.119, 7.955], [3.984, 7.547, 11.091], [12.818, 0.876, 11.793], [11.106, 7.537, 4.52], [8.25, 1.742, 6.629], [3.134, 10.234, 3.12], [11.437, 0.723, 4.418], [2.835, 8.462, 14.577], [0.13, 5.115, 13.902]], "Te": [[7.701, 13.976, 3.67], [3.328, 3.926, 9.565], [2.098, 13.769, 3.627], [12.991, 8.414, 0.803], [8.23, 9.488, 5.951], [8.525, 5.269, 6.095], [10.017, 12.513, 7.319], [6.115, 12.71, 9.417], [5.807, 1.456, 1.114], [4.874, 7.025, 4.519], [12.295, 4.114, 6.434], [5.538, 11.789, 0.358], [0.38, 9.056, 11.162], [7.123, 13.477, 11.938], [8.386, 6.974, 1.978], [8.98, 0.036, 0.126], [11.79, 11.677, 12.712], [4.912, 11.194, 6.368], [13.519, 14.37, 0.733], [0.985, 1.436, 4.699], [9.047, 9.222, 14.122], [11.311, 11.239, 3.624], [9.827, 4.073, 10.309], [8.447, 0.923, 10.608], [5.762, 2.385, 9.898], [4.947, 2.362, 4.111], [9.363, 2.142, 12.98], [4.432, 3.798, 6.581], [1.437, 1.959, 8.914]]}}, "run_times": ["melt and quench on a learned NEP in LAMMPS, and an anneal on PET-MAD-S 1.6, 6 runs (100 atoms): 976 to 2,104 s each on 4 vCPUs (AMD EPYC).", "r²SCAN+rVV10 relaxation in VASP, 6 runs (100 atoms): 520 to 6,633 s each on 16 vCPUs (AMD EPYC, Intel Xeon).", "r²SCAN response to a field in VASP, 4 runs (100 atoms): 1,460 to 2,793 s each on 16 vCPUs (AMD EPYC, Intel Xeon).", "r²SCAN+rVV10 force constants in VASP, 4 runs (100 atoms): 521 to 810 s each on 16 vCPUs (AMD EPYC, Intel Xeon).", "r²SCAN+rVV10 elastic constants in VASP, 6 runs (100 atoms): 767 to 2,560 s each on 16 vCPUs (AMD EPYC, Intel Xeon).", "HSE06 levels in VASP, 4 runs (100 atoms): 166 to 242 s each on 16 vCPUs (AMD EPYC).", "r²SCAN optical spectrum in VASP, 4 runs (100 atoms): 606 to 1,110 s each on 16 vCPUs (AMD EPYC)."]}